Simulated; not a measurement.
{"formula": "Ca3Pt4Si4", "space_group": "Immm", "property": "plasma frequency and Fermi velocity", "method": {"name": "r²SCAN", "program": "The DFT code and BoltzTraP2 26.3.1", "known_error": "In our tests on 28 metals, its plasma frequencies missed the measured ones by 13% in the median and were mostly too high, most of all in the magnets Fe and FeSn, at 1.7 and 2.6 times the measured."}, "notes": ["BoltzTraP2 interpolated the bands from 3338 irreducible k-points. The sums over the Fermi surface are at 300 K, without spin–orbit coupling. The plasma frequency is Drude's, unscreened. All electrons are taken to have one mean free path λ, which isn't calculated. Correlations that make electrons heavier are left out."], "values": {"plasma_frequency_eV": 4.1, "rms_fermi_velocity_1e5_m_per_s": 5.71, "resistivity_times_mean_free_path_1e-16_ohm_m2": 17.4, "lowest_plasma_frequency_eV": 2.77, "highest_plasma_frequency_eV": 4.79, "resistivity_times_mean_free_path_along_best_axis_1e-16_ohm_m2": 13.3, "resistivity_times_mean_free_path_along_worst_axis_1e-16_ohm_m2": 37.2}, "structure": {"cell": {"a": 4.152, "b": 4.245, "c": 23.941}, "sites": [["Ca", "2a", 0, 0, 0], ["Ca", "4j", 0.5, 0, 0.144], ["Pt", "4i", 0, 0, 0.2467], ["Pt", "4j", 0.5, 0, 0.4018], ["Si", "4i", 0, 0, 0.4512], ["Si", "4j", 0.5, 0, 0.3033]], "relaxed_in": "r²SCAN", "starting_structure": "a calculated one from the Alexandria database"}, "ground_state": {"method": "r²SCAN", "program": "dft", "energy_above_hull_meV_per_atom": 18, "magnetic_order": "none"}, "notes_on_the_results": {"notes": ["The plasma frequency is 4.79 eV along a, 4.45 along b and 2.77 along c, with a root mean square of 4.10. On their own k-mesh, these sums have 0.38 states per eV and atom at the Fermi level.", "The resistivity times λ is 13.3 × 10⁻¹⁶ Ω m² along a, 14.2 along b and 37.2 along c, with a harmonic mean of 17.4."]}, "run_times": {"this_property": ["r²SCAN single point with band energies, 11 runs (11 atoms, 200 k-points): from 9 s (bands at 82 k-points) to 31 s (bands at 1,113 k-points) on 16 vCPUs (AMD EPYC), summing to 3.5 min.", "BoltzTraP2, band interpolation and Boltzmann transport, 4 runs (11 atoms, 9 bands): from 4 s (186 irreducible k-points) to 12 s (1,208 irreducible k-points) on 4 vCPUs (AMD EPYC), summing to 27 s.", "BoltzTraP2, band interpolation and Boltzmann transport (11 atoms, 9 bands, 3,338 irreducible k-points): 47 s on 32 vCPUs (AMD EPYC).", "Together these used 84 vCPU-minutes."]}}